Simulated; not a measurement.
{"material": "amorphous Ti₀.₈Mg₀.₂O₁.₈ on 4H-SiC", "family": "amorphous insulators on GaN and silicon carbide", "design": {"channel": "4H-SiC", "host": "Ti", "guest": "Mg", "share": 0.2, "nitrogen": 0}, "what": "one periodic stack of amorphous Ti₀.₈Mg₀.₂O₁.₈ and 4H-SiC(0001), with two interfaces", "formula": "Mg7Ti28C120H24O75Si120", "method": "Quenched from the melt with the learned potential PET-MAD, and partly relaxed in r²SCAN with the channel's inner planes held. The barriers use this stack's line-up, HSE06 edges for the channel, and dielectric-dependent PBE0 edges for the vibrating glass. The channel is two mirrored halves, whose backs are capped with hydrogen and face each other across a gap.", "check_against_measurements": {"summary": "Barriers for holes were compared with 18 photoemission values from three groups, mostly of simple oxides on GaN. A change of insulator within one group's values was 0.63 eV off, against 1.03 eV for predicting no change, but among the metal oxides alone it was hardly better than predicting no change. Barriers for electrons failed the same check (1.6 eV off, no better than no change), and oxynitrides, the interface's own dipole and the other properties are unchecked.", "properties": {"barrier for holes": {"bar": "missed, with an error in a change of 0.63 eV, where 0.5 was allowed and predicting no change gives 1.03", "least_change_taken_as_resolved": "0.65 eV"}}, "failed": {"barrier for electrons": "an error in a change of 1.63 eV, against a bar of 0.50 and 1.60 for predicting no change"}}, "known_limit": "Against 12 measured cases on GaN and SiC, ten of this method's conduction edges were within about 0.8 eV, as often high as low. MgO's was about 3 eV too low, and that of an oxide of Al and Ti 1.5 eV too high. So a change in the barrier for electrons between insulators was no better than predicting none.", "caveats": ["By our own rule, a cell is partly crystallised if its cations' strongest Bragg peak is over half a perfect crystal's. Glassy ones have 0.15 to 0.4 of it, and some lie between.", "The hybrid's gaps of these glasses can miss those of real films by about 2 eV either way. Silica's is 9.9 eV against a measured 8.9 (Afanas'ev and Stesmans, 2000), and MgO's barriers on GaN are 2.3 eV for holes and 0.1 for electrons, against a measured 1.2 and 2.8 (Supardan and colleagues, 2019)."], "quench_ps": 13.8, "partly_crystallised": false, "strongest_bragg_peak_of_the_cations": 0.327, "barriers_ev": {"electrons": -0.175, "holes": 1.99}, "r2scan_gap_at_one_k_point_ev": 1.678, "largest_force_left_ev_angstrom": 0.073, "structure_from_learned_potential": {"lattice_angstrom": [[9.228, 5.328, 0.0], [-9.228, 5.328, 0.0], [0.0, 0.0, 42.56]], "sites_fractional": [["Si", 0.9971, 0.5027, 0.6438], ["Si", 0.1664, 0.8387, 0.6437], ["Si", 0.9992, 0.0056, 0.6442], ["Si", 0.1659, 0.3411, 0.6439], ["Si", 0.3315, 0.671, 0.6433], ["Si", 0.3285, 0.1697, 0.6439], ["Si", 0.5021, 0.5039, 0.6444], ["Si", 0.6668, 0.841, 0.6445], ["Si", 0.4967, 0.0039, 0.6434], ["Si", 0.6662, 0.3397, 0.6444], ["Si", 0.8318, 0.6743, 0.6453], ["Si", 0.8293, 0.1718, 0.6452], ["C", 0.1639, 0.6695, 0.629], ["C", 0.3318, 0.0045, 0.6286], ["C", 0.1638, 0.172, 0.6293], ["C", 0.3352, 0.5049, 0.6294], ["C", 0.4993, 0.8374, 0.6292], ["C", 0.4983, 0.3354, 0.6297], ["C", 0.6662, 0.6731, 0.6296], ["C", 0.833, 0.0065, 0.6298], ["C", 0.6645, 0.1715, 0.6295], ["C", 0.8324, 0.5067, 0.6297], ["C", 0.9988, 0.8378, 0.6297], ["C", 0.9966, 0.3357, 0.6293], ["Si", 0.1659, 0.6669, 0.5848], ["Si", 0.3332, 0.0009, 0.5846], ["Si", 0.1659, 0.1675, 0.5849], ["Si", 0.334, 0.5008, 0.585], ["Si", 0.5, 0.8337, 0.5849], ["Si", 0.4997, 0.3334, 0.5851], ["Si", 0.6666, 0.6679, 0.5851], ["Si", 0.8334, 0.0014, 0.5851], ["Si", 0.6664, 0.1677, 0.585], ["Si", 0.8332, 0.5014, 0.5851], ["Si", 0.9995, 0.8337, 0.5851], ["Si", 0.999, 0.3332, 0.585], ["C", 0.1667, 0.5, 0.5701], ["C", 0.3333, 0.8333, 0.5701], ["C", 0.1667, 1.0, 0.5701], ["C", 0.3333, 0.3333, 0.5701], ["C", 0.5, 0.6667, 0.5701], ["C", 0.5, 0.1667, 0.5701], ["C", 0.6667, 0.5, 0.5701], ["C", 0.8333, 0.8333, 0.5701], ["C", 0.6667, 1.0, 0.5701], ["C", 0.8333, 0.3333, 0.5701], ["C", 0.0, 0.6667, 0.5701], ["C", 0.0, 0.1667, 0.5701], ["Si", 0.1667, 0.5, 0.5256], ["Si", 0.3333, 0.8333, 0.5256], ["Si", 0.1667, 1.0, 0.5256], ["Si", 0.3333, 0.3333, 0.5256], ["Si", 0.5, 0.6667, 0.5256], ["Si", 0.5, 0.1667, 0.5256], ["Si", 0.6667, 0.5, 0.5256], ["Si", 0.8333, 0.8333, 0.5256], ["Si", 0.6667, 1.0, 0.5256], ["Si", 0.8333, 0.3333, 0.5256], ["Si", 0.0, 0.6667, 0.5256], ["Si", 0.0, 0.1667, 0.5256], ["C", 0.1667, 0.6667, 0.5108], ["C", 0.3333, 0.0, 0.5108], ["C", 0.1667, 0.1667, 0.5108], ["C", 0.3333, 0.5, 0.5108], ["C", 0.5, 0.8333, 0.5108], ["C", 0.5, 0.3333, 0.5108], ["C", 0.6667, 0.6667, 0.5108], ["C", 0.8333, 0.0, 0.5108], ["C", 0.6667, 0.1667, 0.5108], ["C", 0.8333, 0.5, 0.5108], ["C", 0.0, 0.8333, 0.5108], ["C", 0.0, 0.3333, 0.5108], ["Si", 0.1667, 0.6667, 0.4664], ["Si", 0.3333, 0.0, 0.4664], ["Si", 0.1667, 0.1667, 0.4664], ["Si", 0.3333, 0.5, 0.4664], ["Si", 0.5, 0.8333, 0.4664], ["Si", 0.5, 0.3333, 0.4664], ["Si", 0.6667, 0.6667, 0.4664], ["Si", 0.8333, 0.0, 0.4664], ["Si", 0.6667, 0.1667, 0.4664], ["Si", 0.8333, 0.5, 0.4664], ["Si", 0.0, 0.8333, 0.4664], ["Si", 0.0, 0.3333, 0.4664], ["C", 1.0, 0.5, 0.4517], ["C", 0.1667, 0.8333, 0.4517], ["C", 0.0, 0.0, 0.4517], ["C", 0.1667, 0.3333, 0.4517], ["C", 0.3333, 0.6667, 0.4517], ["C", 0.3333, 0.1667, 0.4517], ["C", 0.5, 0.5, 0.4517], ["C", 0.6667, 0.8333, 0.4517], ["C", 0.5, 1.0, 0.4517], ["C", 0.6667, 0.3333, 0.4517], ["C", 0.8333, 0.6667, 0.4517], ["C", 0.8333, 0.1667, 0.4517], ["Si", 1.0, 0.5, 0.4073], ["Si", 0.1667, 0.8333, 0.4073], ["Si", 0.0, 0.0, 0.4073], ["Si", 0.1667, 0.3333, 0.4073], ["Si", 0.3333, 0.6667, 0.4073], ["Si", 0.3333, 0.1667, 0.4073], ["Si", 0.5, 0.5, 0.4073], ["Si", 0.6667, 0.8333, 0.4073], ["Si", 0.5, 1.0, 0.4073], ["Si", 0.6667, 0.3333, 0.4073], ["Si", 0.8333, 0.6667, 0.4073], ["Si", 0.8333, 0.1667, 0.4073], ["C", 0.1667, 0.6667, 0.3924], ["C", 0.3333, 0.0, 0.3924], ["C", 0.1667, 0.1667, 0.3924], ["C", 0.3333, 0.5, 0.3924], ["C", 0.5, 0.8333, 0.3924], ["C", 0.5, 0.3333, 0.3924], ["C", 0.6667, 0.6667, 0.3924], ["C", 0.8333, 0.0, 0.3924], ["C", 0.6667, 0.1667, 0.3924], ["C", 0.8333, 0.5, 0.3924], ["C", 0.0, 0.8333, 0.3924], ["C", 0.0, 0.3333, 0.3924], ["H", 0.1667, 0.6667, 0.3673], ["H", 0.3333, 0.0, 0.3673], ["H", 0.1667, 0.1667, 0.3673], ["H", 0.3333, 0.5, 0.3673], ["H", 0.5, 0.8333, 0.3673], ["H", 0.5, 0.3333, 0.3673], ["H", 0.6667, 0.6667, 0.3673], ["H", 0.8333, 0.0, 0.3673], ["H", 0.6667, 0.1667, 0.3673], ["H", 0.8333, 0.5, 0.3673], ["H", 0.0, 0.8333, 0.3673], ["H", 0.0, 0.3333, 0.3673], ["Si", 0.0016, 0.4967, 0.0008], ["Si", 0.1705, 0.8379, 0.9983], ["Si", 0.9983, 0.9945, 0.9983], ["Si", 0.1695, 0.3312, 0.9997], ["Si", 0.3362, 0.6664, 0.9997], ["Si", 0.3357, 0.1659, 0.001], ["Si", 0.4997, 0.4982, 0.0009], ["Si", 0.6649, 0.8329, 0.9982], ["Si", 0.5085, 0.0102, 0.9992], ["Si", 0.6709, 0.3367, 0.0021], ["Si", 0.8331, 0.6646, 0.001], ["Si", 0.8386, 0.1675, 0.0], ["C", 0.1689, 0.6686, 0.0131], ["C", 0.3371, 0.0006, 0.0144], ["C", 0.1663, 0.1632, 0.0141], ["C", 0.3339, 0.499, 0.015], ["C", 0.5016, 0.8371, 0.0136], ["C", 0.5011, 0.3332, 0.0156], ["C", 0.666, 0.6669, 0.0144], ["C", 0.8328, 0.9974, 0.0138], ["C", 0.6736, 0.1709, 0.0154], ["C", 0.837, 0.5013, 0.0158], ["C", 0.0018, 0.8317, 0.0144], ["C", 0.0043, 0.332, 0.0153], ["Si", 0.1671, 0.6674, 0.0585], ["Si", 0.3338, 0.9998, 0.059], ["Si", 0.1661, 0.1658, 0.0588], ["Si", 0.3332, 0.4997, 0.0592], ["Si", 0.5005, 0.8343, 0.0585], ["Si", 0.4999, 0.3333, 0.0596], ["Si", 0.6665, 0.6672, 0.059], ["Si", 0.833, 0.9992, 0.0585], ["Si", 0.668, 0.1672, 0.0594], ["Si", 0.8342, 0.5003, 0.0597], ["Si", 0.0005, 0.8333, 0.0588], ["Si", 0.0008, 0.3328, 0.0593], ["C", 0.1667, 0.5, 0.0738], ["C", 0.3333, 0.8333, 0.0738], ["C", 0.1667, 1.0, 0.0738], ["C", 0.3333, 0.3333, 0.0738], ["C", 0.5, 0.6667, 0.0738], ["C", 0.5, 0.1667, 0.0738], ["C", 0.6667, 0.5, 0.0738], ["C", 0.8333, 0.8333, 0.0738], ["C", 0.6667, 1.0, 0.0738], ["C", 0.8333, 0.3333, 0.0738], ["C", 0.0, 0.6667, 0.0738], ["C", 0.0, 0.1667, 0.0738], ["Si", 0.1667, 0.5, 0.1183], ["Si", 0.3333, 0.8333, 0.1183], ["Si", 0.1667, 1.0, 0.1183], ["Si", 0.3333, 0.3333, 0.1183], ["Si", 0.5, 0.6667, 0.1183], ["Si", 0.5, 0.1667, 0.1183], ["Si", 0.6667, 0.5, 0.1183], ["Si", 0.8333, 0.8333, 0.1183], ["Si", 0.6667, 1.0, 0.1183], ["Si", 0.8333, 0.3333, 0.1183], ["Si", 0.0, 0.6667, 0.1183], ["Si", 0.0, 0.1667, 0.1183], ["C", 0.1667, 0.6667, 0.1331], ["C", 0.3333, 0.0, 0.1331], ["C", 0.1667, 0.1667, 0.1331], ["C", 0.3333, 0.5, 0.1331], ["C", 0.5, 0.8333, 0.1331], ["C", 0.5, 0.3333, 0.1331], ["C", 0.6667, 0.6667, 0.1331], ["C", 0.8333, 0.0, 0.1331], ["C", 0.6667, 0.1667, 0.1331], ["C", 0.8333, 0.5, 0.1331], ["C", 0.0, 0.8333, 0.1331], ["C", 0.0, 0.3333, 0.1331], ["Si", 0.1667, 0.6667, 0.1775], ["Si", 0.3333, 0.0, 0.1775], ["Si", 0.1667, 0.1667, 0.1775], ["Si", 0.3333, 0.5, 0.1775], ["Si", 0.5, 0.8333, 0.1775], ["Si", 0.5, 0.3333, 0.1775], ["Si", 0.6667, 0.6667, 0.1775], ["Si", 0.8333, 0.0, 0.1775], ["Si", 0.6667, 0.1667, 0.1775], ["Si", 0.8333, 0.5, 0.1775], ["Si", 0.0, 0.8333, 0.1775], ["Si", 0.0, 0.3333, 0.1775], ["C", 1.0, 0.5, 0.1921], ["C", 0.1667, 0.8333, 0.1921], ["C", 0.0, 0.0, 0.1921], ["C", 0.1667, 0.3333, 0.1921], ["C", 0.3333, 0.6667, 0.1921], ["C", 0.3333, 0.1667, 0.1921], ["C", 0.5, 0.5, 0.1921], ["C", 0.6667, 0.8333, 0.1921], ["C", 0.5, 1.0, 0.1921], ["C", 0.6667, 0.3333, 0.1921], ["C", 0.8333, 0.6667, 0.1921], ["C", 0.8333, 0.1667, 0.1921], ["Si", 1.0, 0.5, 0.2366], ["Si", 0.1667, 0.8333, 0.2366], ["Si", 0.0, 0.0, 0.2366], ["Si", 0.1667, 0.3333, 0.2366], ["Si", 0.3333, 0.6667, 0.2366], ["Si", 0.3333, 0.1667, 0.2366], ["Si", 0.5, 0.5, 0.2366], ["Si", 0.6667, 0.8333, 0.2366], ["Si", 0.5, 1.0, 0.2366], ["Si", 0.6667, 0.3333, 0.2366], ["Si", 0.8333, 0.6667, 0.2366], ["Si", 0.8333, 0.1667, 0.2366], ["C", 0.1667, 0.6667, 0.2515], ["C", 0.3333, 0.0, 0.2515], ["C", 0.1667, 0.1667, 0.2515], ["C", 0.3333, 0.5, 0.2515], ["C", 0.5, 0.8333, 0.2515], ["C", 0.5, 0.3333, 0.2515], ["C", 0.6667, 0.6667, 0.2515], ["C", 0.8333, 0.0, 0.2515], ["C", 0.6667, 0.1667, 0.2515], ["C", 0.8333, 0.5, 0.2515], ["C", 0.0, 0.8333, 0.2515], ["C", 0.0, 0.3333, 0.2515], ["H", 0.1667, 0.6667, 0.2766], ["H", 0.3333, 0.0, 0.2766], ["H", 0.1667, 0.1667, 0.2766], ["H", 0.3333, 0.5, 0.2766], ["H", 0.5, 0.8333, 0.2766], ["H", 0.5, 0.3333, 0.2766], ["H", 0.6667, 0.6667, 0.2766], ["H", 0.8333, 0.0, 0.2766], ["H", 0.6667, 0.1667, 0.2766], ["H", 0.8333, 0.5, 0.2766], ["H", 0.0, 0.8333, 0.2766], ["H", 0.0, 0.3333, 0.2766], ["O", 0.3415, 0.1692, 0.9622], ["O", 0.6264, 0.6404, 0.913], ["O", 0.7333, 0.0053, 0.8953], ["Mg", 0.0032, 0.8921, 0.7828], ["Ti", 0.1736, 0.0629, 0.7135], ["Ti", 0.832, 0.8504, 0.7135], ["O", 0.1788, 0.9665, 0.8312], ["O", 0.9966, 0.9052, 0.7356], ["Ti", 0.3959, 0.7007, 0.8124], ["Mg", 0.9775, 0.7972, 0.9354], ["Ti", 0.6491, 0.0119, 0.7119], ["O", 0.7627, 0.4465, 0.8432], ["O", 0.1457, 0.8668, 0.8986], ["O", 0.3489, 0.4723, 0.909], ["O", 0.5238, 0.5024, 0.6824], ["O", 0.3843, 0.1865, 0.8484], ["O", 0.0755, 0.1031, 0.7915], ["O", 0.318, 0.6733, 0.6816], ["O", 0.2171, 0.3091, 0.8493], ["Ti", 0.7935, 0.2745, 0.8163], ["Ti", 0.3613, 0.468, 0.865], ["O", 0.4057, 0.8675, 0.8451], ["O", 0.6813, 0.6796, 0.7326], ["Mg", 0.5248, 0.7221, 0.7496], ["Mg", 0.7079, 0.6643, 0.8695], ["Ti", 0.3095, 0.8544, 0.7125], ["O", 0.8103, 0.486, 0.7321], ["O", 0.3514, 0.6608, 0.9616], ["O", 0.3453, 0.5296, 0.7332], ["O", 0.0447, 0.6217, 0.8558], ["O", 0.8996, 0.8694, 0.9006], ["O", 0.1849, 0.6789, 0.7296], ["Ti", 0.0438, 0.2381, 0.7639], ["Ti", 0.5974, 0.2035, 0.9313], ["Ti", 0.2727, 0.0139, 0.9258], ["O", 0.8074, 0.1747, 0.684], ["O", 0.5948, 0.1746, 0.8373], ["O", 0.4204, 0.0529, 0.7881], ["Ti", 0.8417, 0.362, 0.7115], ["Mg", 0.8445, 0.9955, 0.9335], ["O", 0.5314, 0.0511, 0.9617], ["O", 0.6533, 0.8284, 0.959], ["O", 0.1731, 0.8589, 0.9597], ["O", 0.1788, 0.8526, 0.6818], ["O", 0.3813, 0.2895, 0.7975], ["Ti", 0.3663, 0.4138, 0.7668], ["O", 0.596, 0.7555, 0.8524], ["O", 0.5334, 0.3375, 0.9171], ["O", 0.4603, 0.5777, 0.7887], ["Ti", 0.5225, 0.2058, 0.7591], ["O", 0.9901, 0.2029, 0.9075], ["O", 0.8994, 0.3005, 0.8549], ["O", 0.1705, 0.2085, 0.7365], ["O", 0.484, 0.8682, 0.7296], ["Ti", 0.5828, 0.8972, 0.8672], ["O", 0.3043, 0.1631, 0.6818], ["Ti", 0.7442, 0.9677, 0.794], ["O", 0.5506, 0.8539, 0.7887], ["O", 0.9956, 0.4726, 0.9631], ["O", 0.1835, 0.3794, 0.7836], ["O", 0.9849, 0.9733, 0.9605], ["Ti", 0.4879, 0.6843, 0.9322], ["O", 0.4951, 0.4905, 0.9619], ["O", 0.3061, 0.5901, 0.8506], ["Ti", 0.6539, 0.5103, 0.7122], ["O", 0.6537, 0.1772, 0.7342], ["O", 0.6825, 0.8659, 0.6831], ["O", 0.444, 0.7758, 0.9025], ["Ti", 0.0187, 0.8952, 0.8686], ["Ti", 0.2011, 0.1588, 0.825], ["O", 0.5344, 0.4785, 0.8515], ["O", 0.0119, 0.3786, 0.736], ["O", 0.9907, 0.4882, 0.6825], ["O", 0.6469, 0.3175, 0.7894], ["Ti", 0.9666, 0.3356, 0.9325], ["O", 0.0118, 0.0583, 0.8533], ["O", 0.6723, 0.3503, 0.9638], ["O", 0.3055, 0.0132, 0.7322], ["O", 0.5042, 0.3653, 0.741], ["O", 0.6833, 0.3608, 0.683], ["O", 0.2332, 0.1552, 0.9105], ["O", 0.8203, 0.684, 0.684], ["O", 0.887, 0.745, 0.8446], ["Ti", 0.3206, 0.3148, 0.9343], ["O", 0.8233, 0.5644, 0.9036], ["O", 0.1785, 0.3259, 0.9606], ["O", 0.2496, 0.6716, 0.7923], ["O", 0.7719, 0.9714, 0.7375], ["Mg", 0.0652, 0.5832, 0.7667], ["O", 0.8224, 0.6522, 0.9625], ["Ti", 0.3897, 0.0238, 0.8291], ["Ti", 0.8965, 0.1312, 0.8697], ["Ti", 0.5497, 0.3318, 0.8294], ["O", 0.9978, 0.0001, 0.6831], ["O", 0.0068, 0.7148, 0.7877], ["Ti", 0.8981, 0.4642, 0.8809], ["O", 0.0584, 0.4938, 0.9037], ["O", 0.8105, 0.8537, 0.7938], ["O", 0.441, 0.0627, 0.9076], ["O", 0.1713, 0.3685, 0.6817], ["O", 0.4922, 0.9947, 0.6817], ["O", 0.8512, 0.1694, 0.9615], ["O", 0.9305, 0.4494, 0.8003], ["Mg", 0.2323, 0.6907, 0.8796], ["Ti", 0.6731, 0.5162, 0.9326], ["O", 0.8569, 0.1804, 0.786], ["Ti", 0.9326, 0.6109, 0.8222], ["Ti", 0.1973, 0.5142, 0.7093], ["O", 0.7387, 0.0345, 0.8364], ["O", 0.7864, 0.2959, 0.9129]]}, "structure_after_r2scan": {"lattice_angstrom": [[9.228, 5.328, 0.0], [-9.228, 5.328, 0.0], [0.0, 0.0, 42.56]], "sites_fractional": [["Si", 0.9981, 0.4996, 0.6436], ["Si", 0.1674, 0.8366, 0.6438], ["Si", 0.9997, 0.0018, 0.644], ["Si", 0.1662, 0.3374, 0.6434], ["Si", 0.3321, 0.6681, 0.6432], ["Si", 0.3299, 0.1672, 0.6435], ["Si", 0.5025, 0.5007, 0.6442], ["Si", 0.6677, 0.8377, 0.644], ["Si", 0.4981, 0.0008, 0.6433], ["Si", 0.6672, 0.3365, 0.6441], ["Si", 0.8326, 0.6704, 0.6447], ["Si", 0.8303, 0.1687, 0.6446], ["C", 0.1647, 0.6676, 0.6293], ["C", 0.3331, 0.0021, 0.6287], ["C", 0.1645, 0.1691, 0.6292], ["C", 0.3357, 0.5024, 0.6295], ["C", 0.4999, 0.8344, 0.6292], ["C", 0.4991, 0.333, 0.6295], ["C", 0.6667, 0.6701, 0.6295], ["C", 0.834, 0.0036, 0.6296], ["C", 0.6652, 0.1687, 0.6294], ["C", 0.8333, 0.5037, 0.6296], ["C", 0.9998, 0.835, 0.6296], ["C", 0.9975, 0.3333, 0.629], ["Si", 0.1659, 0.6667, 0.5849], ["Si", 0.3335, 0.0004, 0.5847], ["Si", 0.1658, 0.1669, 0.5849], ["Si", 0.3342, 0.5005, 0.5849], ["Si", 0.5, 0.8331, 0.5848], ["Si", 0.4998, 0.3329, 0.585], ["Si", 0.6666, 0.6673, 0.585], ["Si", 0.8337, 0.001, 0.585], ["Si", 0.6663, 0.1671, 0.5849], ["Si", 0.8335, 0.5009, 0.585], ["Si", 0.9998, 0.8332, 0.585], ["Si", 0.9991, 0.3327, 0.5848], ["C", 0.1667, 0.5, 0.5701], ["C", 0.3333, 0.8333, 0.5701], ["C", 0.1667, 1.0, 0.5701], ["C", 0.3333, 0.3333, 0.5701], ["C", 0.5, 0.6667, 0.5701], ["C", 0.5, 0.1667, 0.5701], ["C", 0.6667, 0.5, 0.5701], ["C", 0.8333, 0.8333, 0.5701], ["C", 0.6667, 1.0, 0.5701], ["C", 0.8333, 0.3333, 0.5701], ["C", 0.0, 0.6667, 0.5701], ["C", 0.0, 0.1667, 0.5701], ["Si", 0.1667, 0.5, 0.5256], ["Si", 0.3333, 0.8333, 0.5256], ["Si", 0.1667, 1.0, 0.5256], ["Si", 0.3333, 0.3333, 0.5256], ["Si", 0.5, 0.6667, 0.5256], ["Si", 0.5, 0.1667, 0.5256], ["Si", 0.6667, 0.5, 0.5256], ["Si", 0.8333, 0.8333, 0.5256], ["Si", 0.6667, 1.0, 0.5256], ["Si", 0.8333, 0.3333, 0.5256], ["Si", 0.0, 0.6667, 0.5256], ["Si", 0.0, 0.1667, 0.5256], ["C", 0.1667, 0.6667, 0.5108], ["C", 0.3333, 0.0, 0.5108], ["C", 0.1667, 0.1667, 0.5108], ["C", 0.3333, 0.5, 0.5108], ["C", 0.5, 0.8333, 0.5108], ["C", 0.5, 0.3333, 0.5108], ["C", 0.6667, 0.6667, 0.5108], ["C", 0.8333, 0.0, 0.5108], ["C", 0.6667, 0.1667, 0.5108], ["C", 0.8333, 0.5, 0.5108], ["C", 0.0, 0.8333, 0.5108], ["C", 0.0, 0.3333, 0.5108], ["Si", 0.1667, 0.6667, 0.4664], ["Si", 0.3333, 0.0, 0.4664], ["Si", 0.1667, 0.1667, 0.4664], ["Si", 0.3333, 0.5, 0.4664], ["Si", 0.5, 0.8333, 0.4664], ["Si", 0.5, 0.3333, 0.4664], ["Si", 0.6667, 0.6667, 0.4664], ["Si", 0.8333, 0.0, 0.4664], ["Si", 0.6667, 0.1667, 0.4664], ["Si", 0.8333, 0.5, 0.4664], ["Si", 0.0, 0.8333, 0.4664], ["Si", 0.0, 0.3333, 0.4664], ["C", 1.0, 0.5, 0.4517], ["C", 0.1667, 0.8333, 0.4517], ["C", 0.0, 0.0, 0.4517], ["C", 0.1667, 0.3333, 0.4517], ["C", 0.3333, 0.6667, 0.4517], ["C", 0.3333, 0.1667, 0.4517], ["C", 0.5, 0.5, 0.4517], ["C", 0.6667, 0.8333, 0.4517], ["C", 0.5, 1.0, 0.4517], ["C", 0.6667, 0.3333, 0.4517], ["C", 0.8333, 0.6667, 0.4517], ["C", 0.8333, 0.1667, 0.4517], ["Si", 1.0, 0.5, 0.4073], ["Si", 0.1667, 0.8333, 0.4073], ["Si", 0.0, 0.0, 0.4073], ["Si", 0.1667, 0.3333, 0.4073], ["Si", 0.3333, 0.6667, 0.4073], ["Si", 0.3333, 0.1667, 0.4073], ["Si", 0.5, 0.5, 0.4073], ["Si", 0.6667, 0.8333, 0.4073], ["Si", 0.5, 1.0, 0.4073], ["Si", 0.6667, 0.3333, 0.4073], ["Si", 0.8333, 0.6667, 0.4073], ["Si", 0.8333, 0.1667, 0.4073], ["C", 0.1667, 0.6667, 0.3924], ["C", 0.3333, 0.0, 0.3924], ["C", 0.1667, 0.1667, 0.3924], ["C", 0.3333, 0.5, 0.3924], ["C", 0.5, 0.8333, 0.3924], ["C", 0.5, 0.3333, 0.3924], ["C", 0.6667, 0.6667, 0.3924], ["C", 0.8333, 0.0, 0.3924], ["C", 0.6667, 0.1667, 0.3924], ["C", 0.8333, 0.5, 0.3924], ["C", 0.0, 0.8333, 0.3924], ["C", 0.0, 0.3333, 0.3924], ["H", 0.1667, 0.6667, 0.3673], ["H", 0.3333, 0.0, 0.3673], ["H", 0.1667, 0.1667, 0.3673], ["H", 0.3333, 0.5, 0.3673], ["H", 0.5, 0.8333, 0.3673], ["H", 0.5, 0.3333, 0.3673], ["H", 0.6667, 0.6667, 0.3673], ["H", 0.8333, 0.0, 0.3673], ["H", 0.6667, 0.1667, 0.3673], ["H", 0.8333, 0.5, 0.3673], ["H", 0.0, 0.8333, 0.3673], ["H", 0.0, 0.3333, 0.3673], ["Si", 0.9995, 0.4936, 1.0], ["Si", 0.1683, 0.835, 0.9988], ["Si", 0.9955, 0.9922, 0.9983], ["Si", 0.1673, 0.33, 1.0], ["Si", 0.3341, 0.6637, 0.9997], ["Si", 0.3341, 0.1631, 0.001], ["Si", 0.498, 0.4958, 0.0009], ["Si", 0.6626, 0.8294, 0.9986], ["Si", 0.506, 0.0057, 0.9996], ["Si", 0.6689, 0.3338, 0.0016], ["Si", 0.8322, 0.6623, 0.0008], ["Si", 0.8363, 0.1657, 0.0003], ["C", 0.1668, 0.6657, 0.0129], ["C", 0.3354, 0.9982, 0.0146], ["C", 0.1648, 0.1617, 0.0136], ["C", 0.3324, 0.4969, 0.015], ["C", 0.4996, 0.8338, 0.0138], ["C", 0.4998, 0.331, 0.0153], ["C", 0.6652, 0.6644, 0.0143], ["C", 0.8308, 0.9955, 0.0138], ["C", 0.6713, 0.1686, 0.0152], ["C", 0.8354, 0.4987, 0.0153], ["C", 0.9998, 0.83, 0.0144], ["C", 0.0024, 0.3302, 0.0155], ["Si", 0.1666, 0.6667, 0.0584], ["Si", 0.3336, 0.9993, 0.059], ["Si", 0.1657, 0.1655, 0.0587], ["Si", 0.3328, 0.4992, 0.0592], ["Si", 0.5, 0.8337, 0.0586], ["Si", 0.4998, 0.3329, 0.0595], ["Si", 0.6663, 0.6666, 0.059], ["Si", 0.8326, 0.9988, 0.0586], ["Si", 0.6677, 0.167, 0.0593], ["Si", 0.834, 0.4998, 0.0594], ["Si", 0.0, 0.8328, 0.0588], ["Si", 0.0005, 0.3326, 0.0594], ["C", 0.1667, 0.5, 0.0738], ["C", 0.3333, 0.8333, 0.0738], ["C", 0.1667, 1.0, 0.0738], ["C", 0.3333, 0.3333, 0.0738], ["C", 0.5, 0.6667, 0.0738], ["C", 0.5, 0.1667, 0.0738], ["C", 0.6667, 0.5, 0.0738], ["C", 0.8333, 0.8333, 0.0738], ["C", 0.6667, 1.0, 0.0738], ["C", 0.8333, 0.3333, 0.0738], ["C", 0.0, 0.6667, 0.0738], ["C", 0.0, 0.1667, 0.0738], ["Si", 0.1667, 0.5, 0.1183], ["Si", 0.3333, 0.8333, 0.1183], ["Si", 0.1667, 1.0, 0.1183], ["Si", 0.3333, 0.3333, 0.1183], ["Si", 0.5, 0.6667, 0.1183], ["Si", 0.5, 0.1667, 0.1183], ["Si", 0.6667, 0.5, 0.1183], ["Si", 0.8333, 0.8333, 0.1183], ["Si", 0.6667, 1.0, 0.1183], ["Si", 0.8333, 0.3333, 0.1183], ["Si", 0.0, 0.6667, 0.1183], ["Si", 0.0, 0.1667, 0.1183], ["C", 0.1667, 0.6667, 0.1331], ["C", 0.3333, 0.0, 0.1331], ["C", 0.1667, 0.1667, 0.1331], ["C", 0.3333, 0.5, 0.1331], ["C", 0.5, 0.8333, 0.1331], ["C", 0.5, 0.3333, 0.1331], ["C", 0.6667, 0.6667, 0.1331], ["C", 0.8333, 0.0, 0.1331], ["C", 0.6667, 0.1667, 0.1331], ["C", 0.8333, 0.5, 0.1331], ["C", 0.0, 0.8333, 0.1331], ["C", 0.0, 0.3333, 0.1331], ["Si", 0.1667, 0.6667, 0.1775], ["Si", 0.3333, 0.0, 0.1775], ["Si", 0.1667, 0.1667, 0.1775], ["Si", 0.3333, 0.5, 0.1775], ["Si", 0.5, 0.8333, 0.1775], ["Si", 0.5, 0.3333, 0.1775], ["Si", 0.6667, 0.6667, 0.1775], ["Si", 0.8333, 0.0, 0.1775], ["Si", 0.6667, 0.1667, 0.1775], ["Si", 0.8333, 0.5, 0.1775], ["Si", 0.0, 0.8333, 0.1775], ["Si", 0.0, 0.3333, 0.1775], ["C", 1.0, 0.5, 0.1921], ["C", 0.1667, 0.8333, 0.1921], ["C", 0.0, 0.0, 0.1921], ["C", 0.1667, 0.3333, 0.1921], ["C", 0.3333, 0.6667, 0.1921], ["C", 0.3333, 0.1667, 0.1921], ["C", 0.5, 0.5, 0.1921], ["C", 0.6667, 0.8333, 0.1921], ["C", 0.5, 1.0, 0.1921], ["C", 0.6667, 0.3333, 0.1921], ["C", 0.8333, 0.6667, 0.1921], ["C", 0.8333, 0.1667, 0.1921], ["Si", 1.0, 0.5, 0.2366], ["Si", 0.1667, 0.8333, 0.2366], ["Si", 0.0, 0.0, 0.2366], ["Si", 0.1667, 0.3333, 0.2366], ["Si", 0.3333, 0.6667, 0.2366], ["Si", 0.3333, 0.1667, 0.2366], ["Si", 0.5, 0.5, 0.2366], ["Si", 0.6667, 0.8333, 0.2366], ["Si", 0.5, 1.0, 0.2366], ["Si", 0.6667, 0.3333, 0.2366], ["Si", 0.8333, 0.6667, 0.2366], ["Si", 0.8333, 0.1667, 0.2366], ["C", 0.1667, 0.6667, 0.2515], ["C", 0.3333, 0.0, 0.2515], ["C", 0.1667, 0.1667, 0.2515], ["C", 0.3333, 0.5, 0.2515], ["C", 0.5, 0.8333, 0.2515], ["C", 0.5, 0.3333, 0.2515], ["C", 0.6667, 0.6667, 0.2515], ["C", 0.8333, 0.0, 0.2515], ["C", 0.6667, 0.1667, 0.2515], ["C", 0.8333, 0.5, 0.2515], ["C", 0.0, 0.8333, 0.2515], ["C", 0.0, 0.3333, 0.2515], ["H", 0.1667, 0.6667, 0.2766], ["H", 0.3333, 0.0, 0.2766], ["H", 0.1667, 0.1667, 0.2766], ["H", 0.3333, 0.5, 0.2766], ["H", 0.5, 0.8333, 0.2766], ["H", 0.5, 0.3333, 0.2766], ["H", 0.6667, 0.6667, 0.2766], ["H", 0.8333, 0.0, 0.2766], ["H", 0.6667, 0.1667, 0.2766], ["H", 0.8333, 0.5, 0.2766], ["H", 0.0, 0.8333, 0.2766], ["H", 0.0, 0.3333, 0.2766], ["O", 0.339, 0.1624, 0.9622], ["O", 0.6285, 0.6295, 0.9139], ["O", 0.7181, 0.9798, 0.8959], ["Mg", 0.01, 0.8725, 0.7819], ["Ti", 0.1792, 0.0459, 0.712], ["Ti", 0.8379, 0.8411, 0.7129], ["O", 0.1846, 0.9513, 0.831], ["O", 0.0021, 0.8892, 0.7349], ["Ti", 0.3945, 0.6777, 0.8105], ["Mg", 0.9747, 0.8037, 0.9356], ["Ti", 0.6549, 0.9998, 0.7108], ["O", 0.7729, 0.4202, 0.843], ["O", 0.1364, 0.8601, 0.9], ["O", 0.3495, 0.4623, 0.9076], ["O", 0.5245, 0.4964, 0.6822], ["O", 0.3944, 0.1645, 0.8472], ["O", 0.0801, 0.0832, 0.7914], ["O", 0.3184, 0.6678, 0.6817], ["O", 0.2536, 0.303, 0.8497], ["Ti", 0.8025, 0.2627, 0.8142], ["Ti", 0.3902, 0.4723, 0.8636], ["O", 0.4195, 0.8481, 0.8423], ["O", 0.6835, 0.6705, 0.7318], ["Mg", 0.5203, 0.7012, 0.7482], ["Mg", 0.7211, 0.6482, 0.8713], ["Ti", 0.3144, 0.8415, 0.7114], ["O", 0.8134, 0.4776, 0.732], ["O", 0.3485, 0.6553, 0.9616], ["O", 0.3414, 0.5122, 0.7328], ["O", 0.0464, 0.5963, 0.8576], ["O", 0.8906, 0.8543, 0.8978], ["O", 0.186, 0.6706, 0.729], ["Ti", 0.0489, 0.2116, 0.7645], ["Ti", 0.5903, 0.1893, 0.9312], ["Ti", 0.2684, 0.0022, 0.9264], ["O", 0.8104, 0.1685, 0.6835], ["O", 0.6017, 0.1493, 0.8345], ["O", 0.4284, 0.037, 0.7863], ["Ti", 0.8454, 0.3537, 0.7112], ["Mg", 0.8298, 0.9897, 0.935], ["O", 0.5284, 0.0397, 0.9617], ["O", 0.6498, 0.8212, 0.9594], ["O", 0.1679, 0.8539, 0.9602], ["O", 0.1804, 0.8511, 0.6822], ["O", 0.3856, 0.2699, 0.7963], ["Ti", 0.3667, 0.3926, 0.7648], ["O", 0.5767, 0.703, 0.855], ["O", 0.5204, 0.3289, 0.9175], ["O", 0.4593, 0.555, 0.7875], ["Ti", 0.5275, 0.1929, 0.7576], ["O", 0.976, 0.177, 0.9089], ["O", 0.8942, 0.2655, 0.8542], ["O", 0.1766, 0.1928, 0.7363], ["O", 0.4894, 0.856, 0.7292], ["Ti", 0.5781, 0.8613, 0.8669], ["O", 0.308, 0.1577, 0.6815], ["Ti", 0.7482, 0.9417, 0.7939], ["O", 0.5561, 0.8296, 0.7876], ["O", 0.9952, 0.4669, 0.9623], ["O", 0.1847, 0.3578, 0.7833], ["O", 0.9777, 0.9699, 0.9603], ["Ti", 0.4862, 0.6703, 0.9336], ["O", 0.4923, 0.4884, 0.9619], ["O", 0.2998, 0.564, 0.8475], ["Ti", 0.6578, 0.5028, 0.7108], ["O", 0.6603, 0.1681, 0.7334], ["O", 0.6844, 0.8596, 0.6828], ["O", 0.4336, 0.7481, 0.9021], ["Ti", 0.0216, 0.8831, 0.8676], ["Ti", 0.213, 0.1445, 0.8253], ["O", 0.5539, 0.4573, 0.8512], ["O", 0.0142, 0.3713, 0.7356], ["O", 0.9931, 0.4829, 0.6823], ["O", 0.6549, 0.3035, 0.7884], ["Ti", 0.0085, 0.3269, 0.9372], ["O", 0.0261, 0.0537, 0.8536], ["O", 0.6704, 0.3447, 0.9629], ["O", 0.3131, 0.0031, 0.7313], ["O", 0.5087, 0.3531, 0.7401], ["O", 0.6847, 0.3553, 0.6827], ["O", 0.2318, 0.1454, 0.9102], ["O", 0.822, 0.6761, 0.6836], ["O", 0.8934, 0.7272, 0.8441], ["Ti", 0.3376, 0.3077, 0.9315], ["O", 0.8131, 0.54, 0.9022], ["O", 0.1683, 0.3268, 0.9601], ["O", 0.2543, 0.6546, 0.7891], ["O", 0.7828, 0.966, 0.7367], ["Mg", 0.0646, 0.5666, 0.7655], ["O", 0.8238, 0.6497, 0.9621], ["Ti", 0.4001, 0.0036, 0.8272], ["Ti", 0.8882, 0.0996, 0.8703], ["Ti", 0.5556, 0.3102, 0.828], ["O", 0.9991, 0.9916, 0.683], ["O", 0.0155, 0.6977, 0.7891], ["Ti", 0.8816, 0.4224, 0.8819], ["O", 0.051, 0.4578, 0.9038], ["O", 0.8142, 0.8278, 0.7917], ["O", 0.435, 0.0526, 0.9073], ["O", 0.1703, 0.3593, 0.6814], ["O", 0.496, 0.9877, 0.6817], ["O", 0.8505, 0.1671, 0.9617], ["O", 0.9418, 0.4338, 0.8001], ["Mg", 0.2209, 0.6315, 0.8814], ["Ti", 0.6793, 0.5091, 0.9331], ["O", 0.8589, 0.1568, 0.7875], ["Ti", 0.9426, 0.594, 0.8239], ["Ti", 0.1936, 0.5012, 0.709], ["O", 0.7391, 0.9813, 0.838], ["O", 0.7585, 0.2676, 0.9091]]}, "definitions": "The barrier for holes is the channel's valence edge less the insulator's, and that for electrons is the insulator's conduction edge less the channel's. By our own rule, the glass's valence edge passes over one filled level for every 20 anions, which in oxides usually puts it 0.2 to 0.7 eV under the highest, and with nitrogen can put it further. Its conduction edge passes over up to as many empty levels that are spread over fewer than ten atoms.", "run_times": ["r²SCAN and HSE06 on the channel's crystal (8 atoms): 8 s on 16 vCPUs (Intel Xeon).", "melt, quench and vibrations of the glass with PET-MAD, 6 runs (112 atoms): 972 to 2,424 s each on 4 vCPUs (AMD EPYC, Intel Xeon).", "r²SCAN relaxation of the glass in the DFT code, 6 runs (112 atoms): 148 to 806 s each on 16 vCPUs (AMD EPYC).", "levels of the glass in the DFT code, once with HSE06 and twice with dielectric-dependent PBE0, 6 runs (112 atoms): 353 to 775 s each on 16 vCPUs (AMD EPYC, Intel Xeon).", "melt and quench of the insulator on the channel with PET-MAD, 10 runs (278 atoms): 1,102 to 1,633 s each on 16 vCPUs (AMD EPYC).", "r²SCAN relaxation of the stack in the DFT code, 10 runs (374 atoms): 204 to 408 s each on 16 vCPUs (AMD EPYC, Intel Xeon)."]}